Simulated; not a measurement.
{"property": "capture of carriers at a defect's level", "host": "monoclinic HfO₂", "formula": "HfO2", "space_group": "P2_1/c", "defect": "Al on a site of Hf next to Al on a site of Hf", "symbol": "Al_Hf–Al_Hf", "level": "(+2/+1)", "series": ["Capture at the levels of Al_Hf–Al_Hf in monoclinic HfO₂", "Capture at the (+2/+1) level of Al_Hf in monoclinic HfO₂, alone and with a neighbouring defect"], "method": "Every value is calculated by DFT, and not measured, in our plane-wave PAW DFT code. Each is under its method's name: the screened hybrid HSE06; DD-r²SCAN, which is r²SCAN with a share of 1/ε∞ = 0.22 of unscreened exact exchange; the middle-range hybrid HISS; or plain r²SCAN, whose gap is too narrow. The cell has 144 sites, on r²SCAN's lattice, with one mean-value k-point and smooth cutoffs centred on 510 eV (HSE06 and HISS) and 540 eV (DD-r²SCAN and r²SCAN). Each charge's start came from a search of many sites, shapes and spins in r²SCAN and HSE06, on an earlier build. HSE06 relaxed those starts. To find two states that a downhill path joins, one charge's structure is then given the other charge and relaxed. Each method relaxed both states at those spins, and followed each along the line through the minima, with closed shells kept unpolarised. Lower electronic states were searched for at both minima's structures, and not at the other points. The points take a looser SCF tolerance than the default, which moved a test's energy by under 0.2 meV. Where the carrier leaves its orbital on the defect, the difference of the two curves is extended as a straight line. Levels have Kumagai and Oba's correction (Phys. Rev. B 89, 195205), and count from that method's own band edges. The ions beyond the cell are added, as a second vibration that a point charge displaces, to the relaxation energies, Huang–Rhys factors, light, barriers and cross-sections. Cross-sections follow Alkauskas, Yan and Van de Walle (Phys. Rev. B 90, 075202), on each method's anharmonic curves. All take HSE06's electron–phonon coupling with the bands within 26 meV of the edge, uncorrected for the cell's charge, and a point charge's Sommerfeld factor at HSE06's harmonic mean mass. That analysis is by our own code. There is no spin–orbit coupling, dispersion term, vibrational entropy or narrowing of the gap by vibrations.", "lab_check": {"result": "This kind missed most of the marks that were set before it was compared with measurements. Only its levels passed. The figures are HSE06's, mostly for Si, Ge and GaN, and no gate oxide or silicon nitride was checked.", "levels": "Passed in HSE06 and DD-r²SCAN, and missed in the other two. 55 of 57 were found, and missed by 0.13 eV on average (10% of the gap), and by up to 0.67. DD-r²SCAN's missed by 0.13, HISS's by 0.18 and r²SCAN's by 0.28. Differences within a host missed by 0.14 eV, which is 90% of their mean size, though those over 0.2 eV had the right sign in 93% of pairs. The only three in oxides (Ga₂O₃ and ZnO) were all about 0.4 eV too shallow (34 to 71% of their depth). HSE06's gaps of GaN and AlN are 8% too narrow, and the other hybrids' 5 to 16% too wide. Oxides' gaps may be further off.", "relaxation_energies": "Missed. 20 were too large by 0.17 eV on average (53% of the measured mean), as an offset and not a factor, and the other hybrids' were larger still. In GaN about 0.07 eV of that comes from how the measured ones are defined. Changes within a host were good to 28%, and those over 0.1 eV had the right sign in 96% of pairs. Ten phonon energies were 37% too low, largely as they leave out the ions beyond the cell.", "light": "Missed. All 16 energies were too low, by 0.45 eV on average (17%; DD-r²SCAN's missed by 12% and HISS's by 11%) and by up to 1.3 in ZnO, though changes over 0.2 eV within a host all had the right sign. Ten widths in GaN were within 11% on average, but their order was unreliable.", "cross_sections": "Missed badly. 30 of 44 got a value. The 16 that release under three times their relaxation energy were off by a median factor of 10, and by up to 10⁵. The other 14 were off by a median factor of about 6,000, and by up to 10¹⁰ or more, nearly all too low, as were all 7 at attractive centres.", "barriers": "Missed. The cross-sections' own had a value for only 11, which missed by 0.02 eV on average, or as much as their size. Of the 16 classical barriers on the curves, 8 were under 0.1 eV, and the rest were 0.12 to 2.3 eV. So a high barrier or a small cross-section here doesn't show that the real capture is slow."}, "known_error": "A random sample, of 69 levels of 25 defects, was repeated in HSE06 in a cell about twice as large, at one k-point. In gaps over 2 eV the levels moved by 0.3% of the gap on average, the relaxation energies by 1.5% of their mean and the barriers by 5% of theirs. In narrower gaps those were 1.3%, 7% and 27%, the last mostly in a few cases. Cross-sections typically moved under twofold, but at worst by over 10⁵ (in Ge). By the later, fuller set of those repeats, about one in nine distances between the minima, and one in seven Huang–Rhys factors, moved by 10% or more. Searching 26 crossings in all coordinates changed their barriers by about 20% of their mean, and lowered 5 by over 0.1 eV. In a small cell, VASP's HSE06 repeated 172 sums of the two relaxation energies to 0.3% of their mean in the wider gaps, and to 0.5% in the narrower. In one more it ended in another electronic state, and was 55% higher. A barrier that rests on an extended curve is rough. Searching 61 defects again, with three times the random moves, found a lower state at 7 of their 183 stable charges (4%).", "definitions": "Q is the mass-weighted distance along the straight line from the higher charge's minimum (x = 0) to the lower's (x = 1). A charge's relaxation energy is its energy at the other's structure above its own minimum. Its phonon energy is from the cell's curvature along Q about that minimum, and its Huang–Rhys factor counts the phonons in its relaxation. A barrier on the curves is the least classical energy at which the two states meet, with the carrier at its band's edge. Tunnelling or a crossing off the line can make a real activation energy far lower, and a repulsive centre's field adds to it. Marcus's is (released − λ)²/4λ, for the mean relaxation energy λ, where the two are within twofold. A capture is inverted if it releases more than the final charge's relaxation energy. Light's energies are vertical ones, between the level and that band's edge. They're given where they lie in the gap and both charges keep the carrier on the defect, and don't show that it glows. A width is at half height, for a Gaussian. It takes one vibration along the line for all those in the cell, and so is narrower than they would give wherever soft and stiff ones both take part. A cross-section is for direct capture by many phonons alone, into one final structure, and is the coefficient over √(3kT/m), with the density-of-states mass. It leaves out capture through excited or hydrogen-like states, other vibrations, Auger capture and light, so a real one can be far larger. The carrier is taken to be in its band, though many oxides trap holes by themselves. A host's atom between the sites, with an empty site beside it, has sometimes just swung aside by about 1 Å, with its bonds whole. A small v is a vacancy.", "notes_with_values_in_HSE06_unless_they_name_another_method": ["In this host HSE06 traps a hole with no defect, about 0.11 eV from its band's edge. So a defect binds one only by as much as its level is deeper than that.", "Some of these results are doubtful; see the notes after them."], "band_gap_eV": {"HSE06": 5.72, "DD-r²SCAN": 6.58, "HISS": 6.58, "r²SCAN": 4.59}, "level_above_valence_band_eV": {"HSE06": 0.37, "DD-r²SCAN": 0.88, "HISS": 0.92}, "distance_between_the_minima_u½Å": {"HSE06": 3.4, "DD-r²SCAN": 3.53, "HISS": 3.64}, "longest_move_of_an_atom_Å": {"HSE06": 0.3, "DD-r²SCAN": 0.34, "HISS": 0.36}, "part_of_each_relaxation_energy_from_ions_beyond_the_cell_eV": 0.28, "states": [{"charge": 2, "net_spin_μB": 2, "structure_in_HSE06": "One Al lies 0.54 Å from a 7-fold site of Hf, with 6 O at 1.79 to 2.07 Å. One Al lies 0.49 Å from a 7-fold site of Hf, with 5 O at 1.79 to 1.96 Å. Those two atoms are 4.53 Å apart. Of the host's other atoms, these have drawn together: O–O from 2.57 to 1.30 Å. Of the host's other atoms, these have drawn apart: Hf–O from 2.24 to 3.07 Å and Hf–O from 2.24 to 3.09 Å.", "relaxation_is_a_rough_one_from_an_extended_curve_in": "HSE06, DD-r²SCAN and HISS", "relaxation_energy_eV": {"HSE06": 1.28, "DD-r²SCAN": 1.36, "HISS": 1.65}, "phonon_energy_meV": {"HSE06": 30, "DD-r²SCAN": 32, "HISS": 33}, "Huang_Rhys_factor": {"HSE06": 37.0, "DD-r²SCAN": 37.0, "HISS": 45.0}}, {"charge": 1, "net_spin_μB": 1, "structure_in_HSE06": "One Al lies 0.48 Å from a 7-fold site of Hf, with 6 O at 1.79 to 2.27 Å. One Al lies 0.48 Å from a 7-fold site of Hf, with 6 O at 1.79 to 2.27 Å. Those two atoms are 4.50 Å apart. Of the host's other atoms, these have drawn together: O–O from 2.57 to 1.30 Å. Of the host's other atoms, these have drawn apart: Hf–O from 2.24 to 3.10 Å and Hf–O from 2.24 to 3.10 Å.", "relaxation_energy_eV": {"HSE06": 1.45, "DD-r²SCAN": 1.56, "HISS": 1.66}, "phonon_energy_meV": {"HSE06": 31, "DD-r²SCAN": 32, "HISS": 32}, "Huang_Rhys_factor": {"HSE06": 41.0, "DD-r²SCAN": 44.0, "HISS": 46.0}}], "electron_capture": {"reaction": "Al_Hf–Al_Hf(+2) + e⁻ → Al_Hf–Al_Hf(+1)", "centre": "attractive", "energy_released_eV": {"HSE06": 5.35, "DD-r²SCAN": 5.7, "HISS": 5.65}, "barrier_rests_on_an_extended_curve_in": "HSE06, DD-r²SCAN and HISS", "barrier_on_the_curves_eV": {"HSE06": "over 2.5", "DD-r²SCAN": "over 2.5", "HISS": "over 2.5"}, "Marcus's_barrier_eV": {"HSE06": "over 2.5", "DD-r²SCAN": "over 2.5", "HISS": 2.42}, "emitted_light_eV": {"HSE06": 3.89, "DD-r²SCAN": 4.14, "HISS": 3.99}, "its_width_at_0_K_eV": {"HSE06": 0.54, "DD-r²SCAN": 0.55, "HISS": 0.57}, "doubts_on_the_cross_section": "In HSE06 the capture releases over three times its relaxation energy, where one vibration gives far too little, and other routes usually take over. The coupling along the line is very weak, as it is where symmetry forbids it, so other vibrations, or a band just past the edge, may carry the capture. An attractive centre often captures much faster through its hydrogen-like states.", "direct_multiphonon_cross_section_at_300_K_cm²": {"HSE06": "under 1e-24", "DD-r²SCAN": "under 1e-24", "HISS": "under 1e-24"}, "in_HSE06": {"coupling_eV_per_u½Å": 0.0037, "coupling_taken_at": "Al_Hf–Al_Hf(+2)", "Sommerfeld_factor_at_300_K": 21.0}}, "hole_capture": {"reaction": "Al_Hf–Al_Hf(+1) + h⁺ → Al_Hf–Al_Hf(+2)", "centre": "repulsive", "energy_released_eV": {"HSE06": 0.37, "DD-r²SCAN": 0.88, "HISS": 0.92}, "barrier_rests_on_an_extended_curve_in": "HSE06, DD-r²SCAN and HISS", "barrier_on_the_curves_eV": {"DD-r²SCAN": 0.06, "HISS": 0.09}, "Marcus's_barrier_eV": {"HSE06": 0.18, "DD-r²SCAN": 0.06, "HISS": 0.08}, "absorbed_light_that_frees_the_carrier_eV": {"HSE06": 1.83, "DD-r²SCAN": 2.44, "HISS": 2.58}, "direct_multiphonon_cross_section_at_300_K_cm²": {"HSE06": 1.3e-19, "DD-r²SCAN": 1.8e-17, "HISS": 4.2e-18}, "its_range_among_the_hybrids_in_decades": 2.1, "in_HSE06": {"coupling_eV_per_u½Å": 0.047, "coupling_taken_at": "Al_Hf–Al_Hf(+2)", "Sommerfeld_factor_at_300_K": 0.0014, "coefficient_at_300_K_cm³_per_s": 8.6e-13, "cross_section_cm²": {"150 K": 5.4e-22, "450 K": 1.6e-18}, "its_activation_energy_near_300_K_eV": 0.18}}, "agreement_between_methods": {"the_level_lies": {"in the gap's lower half": "HSE06, DD-r²SCAN and HISS"}, "the_lower_barrier_on_the_curves_is": {"the hole's": "HSE06, DD-r²SCAN and HISS"}, "the_electron's_capture_is": {"inverted": "HSE06, DD-r²SCAN and HISS"}, "the_hole's_capture_is": {"not inverted": "HSE06, DD-r²SCAN and HISS"}, "range_of_λ_among_the_hybrids_as_percent_of_its_mean": 19}, "atoms_in_HSE06": {"orbital_that_takes_the_carrier": "By Löwdin's projections at x = 0.5 and one k-point, which can make like atoms differ, it has 63% on O11 (mostly p), 8% on O3 (mostly p) and 5% on O13 (mostly p), and 4% on the half of the atoms that is furthest from the defect.", "bonds_and_near_distances_that_change_most_Å_from_+2_to_+1": ["O6–Al1 1.923 → 2.268", "O11–Al1 2.075 → 1.866", "Hf2–O11 2.326 → 2.130", "Hf1–O11 2.263 → 2.102", "O14–Hf3 2.442 → 2.313", "O12–Al2 2.363 → 2.269"], "columns": "atom | place at x = 0, in Å from the defect's middle | move to x = 1, in Å | moments at x = 0 and 1, in μB | Bader charges likewise", "nearest_atoms": ["Al1 | 1.08 0.27 1.97 | 0.16 0.21 -0.15 | 0.02 0.01 | 2.59 2.58", "Al2 | -1.08 -0.27 -1.97 | 0.02 0.03 -0.01 | 0.01 0.01 | 2.58 2.58", "O1 | -1.61 -0.80 -3.59 | 0.01 0.01 0.00 | 0.00 0.00 | -1.48 -1.48", "O2 | 1.75 0.99 3.47 | 0.03 0.04 -0.03 | 0.01 0.00 | -1.47 -1.48", "O3 | 2.63 -0.67 1.76 | 0.01 -0.03 0.02 | 0.06 0.01 | -1.44 -1.46", "O4 | -2.46 0.93 -1.94 | -0.01 0.00 0.00 | 0.01 0.01 | -1.46 -1.46", "O5 | -1.83 -1.57 -0.91 | 0.02 0.02 0.00 | 0.00 0.00 | -1.48 -1.48", "O6 | -0.02 -1.18 2.61 | -0.04 -0.04 -0.01 | 0.02 0.03 | -1.48 -1.42", "O7 | -0.43 1.43 2.30 | 0.01 0.02 -0.01 | 0.01 0.00 | -1.50 -1.50", "O8 | -0.16 0.56 -0.48 | 0.00 0.01 0.01 | 0.45 0.44 | -0.46 -0.48", "O9 | 0.32 -0.35 0.30 | 0.01 0.02 0.02 | 0.43 0.44 | -0.48 -0.48", "O10 | 0.58 -1.20 -2.45 | 0.01 -0.01 0.00 | 0.00 0.00 | -1.50 -1.50", "O11 | 1.98 1.72 0.78 | 0.02 0.08 -0.04 | 0.81 0.00 | -0.88 -1.47", "O12 | 0.27 1.49 -2.78 | -0.03 -0.04 0.02 | 0.02 0.03 | -1.41 -1.42", "Hf1 | 1.44 2.54 -1.25 | 0.02 -0.06 0.08 | 0.01 0.01 | 2.76 2.76", "O13 | 2.59 1.00 -1.84 | 0.02 0.01 -0.07 | 0.03 0.00 | -1.34 -1.35", "Hf2 | 3.94 2.93 1.02 | -0.13 -0.06 -0.01 | 0.00 0.00 | 2.77 2.78", "O14 | 0.36 3.82 0.09 | -0.06 0.10 -0.02 | 0.03 0.00 | -1.40 -1.41", "Hf3 | -0.84 5.08 -1.62 | 0.03 -0.01 0.02 | 0.00 0.00 | 2.78 2.77"]}, "curves_in_HSE06": {"columns": "x | Q in u½Å | the cell's energy in eV above its own minimum, of Al_Hf–Al_Hf(+2) | of Al_Hf–Al_Hf(+1). Brackets mark a point that the curve leaves out, as one charge's electrons are changing their state there or before it, and a dash one that wasn't obtained.", "points": ["-1.19 | -4.04 | 2.664 | –", "-0.93 | -3.16 | 1.449 | –", "-0.65 | -2.22 | 0.638 | –", "-0.36 | -1.22 | 0.175 | (1.908)", "0.00 | 0.00 | 0.000 | 1.170", "0.25 | 0.85 | 0.071 | 0.676", "0.50 | 1.70 | 0.256 | 0.310", "0.75 | 2.55 | (0.483) | 0.081", "1.00 | 3.40 | (0.566) | 0.000", "1.33 | 4.53 | (0.713) | 0.160", "1.64 | 5.56 | (1.152) | 0.625", "1.93 | 6.56 | (1.927) | 1.428", "2.22 | 7.54 | (3.102) | 2.632"]}, "host_crystal": {"primitive_cell_Å": ["5.1136 0.0000 -0.0068", "0.0000 5.1816 0.0000", "-0.8647 0.0000 5.2237"], "supercell_matrix": [[-1, 2, -1], [1, 2, 1], [2, -1, -1]], "nearest_image_Å": 12.4, "means_over_directions_in_r²SCAN": {"optical_permittivity": 4.55, "static_permittivity": 17.6, "mean_longitudinal_optical_phonon_meV": 83}, "masses_of_one_band_and_valley_in_HSE06": {"electron": {"density_of_states": 1.6, "harmonic_mean": 1.3}, "hole": {"density_of_states": 3.1, "harmonic_mean": 2.7}}}, "notes_on_the_results": {"notes_with_values_in_HSE06_unless_they_name_another_method": ["The search for starts, in HSE06 or r²SCAN, met a state well under its own lowest Al_Hf–Al_Hf(+1), at this charge or another, in which the host had rearranged further or another defect had formed. That state wasn't taken as a start.", "When the search's Al_Hf–Al_Hf(+1), which is 0.67 eV above the lowest, was given a hole, it relaxed to a state 0.66 eV above the lowest Al_Hf–Al_Hf(+2).", "In r²SCAN a carrier spread over the cell on relaxing, so there are no values.", "With no defect, this host traps two holes in HSE06 as an O–O bond, and this level is little deeper than that, if at all. "]}, "run_times": ["HSE06 relaxation and search for lower electronic states in our DFT code, 4 runs (144 atoms): 36 to 63 s each on one H100.", "HSE06 in our DFT code: both charges' relaxations, the points of both curves, and the searches for lower electronic states (144 atoms): 315 s on one H100.", "HSE06 relaxation of the perfect supercell, and band edges in the primitive cell, in our DFT code (144 atoms): 19 s on one H200.", "HSE06 electron–phonon couplings with the band edges in our DFT code (144 atoms): 131 s on one H100.", "DD-r²SCAN in our DFT code: both charges' relaxations, the points of both curves, and the searches for lower electronic states (144 atoms): 374 s on one H100.", "DD-r²SCAN relaxation of the perfect supercell, and band edges in the primitive cell, in our DFT code (144 atoms): 17 s on one H200.", "HISS in our DFT code: both charges' relaxations, the points of both curves, and the searches for lower electronic states (144 atoms): 374 s on one H100.", "HISS relaxation of the perfect supercell, and band edges in the primitive cell, in our DFT code (144 atoms): 49 s on one H200.", "r²SCAN in our DFT code: both charges' relaxations, the points of both curves, and the searches for lower electronic states (144 atoms): 2,940 s on 32 vCPUs (AMD EPYC 9755).", "r²SCAN relaxation of the perfect supercell, and band edges in the primitive cell, in our DFT code (144 atoms): 20 s on 32 vCPUs (AMD EPYC)."]}